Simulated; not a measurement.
{"material": "amorphous SiO₂/largely crystalline HfO₂ with an oxide layer of 50% Nb and 50% Ta", "family": "dipole layers between amorphous silica and largely crystalline hafnia", "design": {"dopant": "Nb", "codopant": "Ta", "share": 50}, "added_cations_1e14_per_cm2": {"Nb": 3.63, "Ta": 3.63}, "method": "Learned potentials made this structure. NEP89 quenched the two films, and PET-MAD relaxed them, and then, with every mass set to 25 u, melted the middle of the stack at 5000 K, held it at 3200 K for 4.5 ps, cooled it to 1400 K in 9 ps and then to 100 K, and relaxed it. r²SCAN at 500 eV (PAW, Γ point, dipole correction) then relaxed it for up to 12 steps, towards 0.12 eV/Å. Atoms tagged 0 stayed where the potentials put them, and those tagged 2 moved as one body. The undoped stacks' and crystalline oxides' values were calculated beforehand in the DFT code, with the same PAW files. A threshold shift is the vacuum step of a blank, which is the same stack with a layer of HfO₂, less this stack's.", "check_against_measurements": "This method missed its check: for six elements, differences between mean shifts were 0.32 V off, where 0.25 was allowed and predicting no change gives 0.44. That supports a large change's direction, and not its size. The other quantities are unchecked. No measured shift was compared for Nb.", "limits": "There is no silicon channel, gate metal or fixed charge, and the layer was put at the interface by hand. The potentials have no explicit long-range electrostatics. PET-MAD's energies favour large dipoles more than r²SCAN's do, so it probably exaggerates differences between layers. The slab's free faces can set its gap. The melt's height is fixed by an assumed volume for each oxide, which the added thickness mostly repeats.", "note": "This is one small glass. Its step scatters from glass to glass by 0.6 to 1.2 V, depending on the layer, so only the mean of many is a prediction. A state's shares are as the DFT code divides it among the atoms, and another division would give other shares.", "zero_of_the_shifts": "The blank only adds HfO₂ to HfO₂, which should shift nothing, yet its vacuum step lies 0.26 ± 0.05 V from that of the stack with no layer, for an unknown cause. So the zero of these shifts is unsure by about that much, and those from the blank were mostly more negative than the measured ones. This layer's mean shift is negative from the blank and positive from the stack with no layer, so the calculation doesn't show which way it moves a threshold.", "threshold_shift_of_all_cells_V": {"mean": -0.201, "standard_error": 0.067, "cells": 128, "mean_from_the_stack_with_no_layer": 0.063}, "r2SCAN": {"vacuum_step_hafnia_less_silica_eV": -0.721, "slab_gap_eV": 3.08, "highest_filled_state_shares": {"O": 0.95, "Si": 0.0, "Hf": 0.05, "Ta": 0.0, "Nb": 0.0}, "lowest_empty_state_shares": {"O": 0.36, "Si": 0.01, "Hf": 0.09, "Ta": 0.04, "Nb": 0.5}, "threshold_shift_V": -0.675, "largest_force_left_eV_per_angstrom": 0.119, "dopants": {"Nb": {"effective_coordination_number": 4.87, "oxygen_bond_angstrom": 1.945, "share_of_its_oxygens_on_Si": 0.25, "share_of_its_oxygens_on_Hf": 0.6}, "Ta": {"effective_coordination_number": 4.48, "oxygen_bond_angstrom": 1.911, "share_of_its_oxygens_on_Si": 0.18, "share_of_its_oxygens_on_Hf": 0.65}}, "Si_O_Si_bridges": 43, "oxygens_on_one_Si": 10, "O_O_bonds": 0}, "structure_from_the_learned_potentials": {"cell_angstrom": [10.5, 10.5, 30.0], "elements": "O O Si O Si O O O O O Si Si O O O O O O O Si O O Si O O O O O Si O O O O Si O Si O Si O O Si O O O Si O O O Si O Si Si Si Si Si O O O O O O O O O Si Si Si Si O Si O Si O O O Hf O O O O O O O Hf Hf O O O O O Hf Hf O O O O O O Hf Hf O O Hf O Hf O O Hf Hf O Hf Hf O O Hf O Hf O O Hf O O O O O O Hf O Hf O O Hf O O O Hf O Hf Hf O O Hf Hf O O Ta O Nb O Nb O O Nb O Ta O Nb O O O O Ta O O O O Ta O O O O O", "tags": "1110110010000111110001001100101010111010100110110100000000110000011111112122121211122221112122111121111112211221122212222121222211221112112221121111111111111111111111111111", "positions_angstrom": [[2.208, 3.452, 11.864], [10.255, 4.359, 9.66], [2.097, 0.485, 9.544], [2.556, 7.418, 8.795], [1.614, 1.944, 11.952], [9.058, 2.404, 14.766], [2.048, 0.667, 7.968], [3.734, 3.728, 6.035], [1.457, 9.56, 9.956], [0.396, 8.59, 7.751], [4.088, 7.032, 8.445], [5.14, 9.681, 6.916], [4.251, 5.845, 7.358], [2.598, 0.694, 12.42], [3.998, 8.75, 11.538], [9.235, 3.938, 12.323], [0.2, 7.279, 9.902], [0.937, 5.84, 11.883], [7.866, 5.01, 7.646], [4.957, 4.532, 6.719], [5.914, 10.472, 8.118], [8.328, 10.422, 9.294], [1.022, 4.642, 8.608], [4.654, 8.32, 7.655], [6.817, 1.312, 10.782], [6.282, 8.983, 10.243], [7.579, 8.41, 7.946], [7.849, 2.363, 8.385], [9.944, 3.245, 13.63], [9.134, 9.117, 5.874], [0.426, 2.074, 13.039], [1.551, 3.405, 7.697], [7.586, 4.18, 10.047], [1.189, 8.236, 9.099], [7.608, 9.808, 12.487], [10.312, 6.914, 11.408], [6.288, 7.35, 12.132], [7.139, 3.821, 8.465], [3.579, 5.6, 11.871], [9.204, 5.132, 5.503], [2.192, 4.976, 11.291], [6.347, 9.361, 5.84], [3.873, 10.435, 6.243], [2.216, 4.98, 9.666], [5.304, 7.902, 10.979], [7.524, 7.031, 5.759], [4.588, 3.757, 13.558], [1.299, 1.603, 10.387], [2.306, 0.413, 6.385], [3.642, 0.422, 10.082], [7.704, 5.474, 6.097], [7.001, 9.549, 8.941], [0.225, 5.644, 5.89], [2.143, 3.384, 6.155], [7.676, 8.526, 6.321], [5.615, 3.677, 7.936], [6.231, 4.824, 5.691], [2.024, 1.841, 5.651], [4.893, 6.828, 9.83], [9.237, 2.164, 10.545], [0.423, 7.21, 5.434], [0.58, 5.734, 7.484], [1.295, 9.807, 5.719], [1.266, 4.502, 5.326], [0.193, 8.676, 6.159], [3.929, 5.197, 13.408], [9.074, 3.794, 10.674], [8.066, 1.451, 9.725], [8.75, 6.423, 11.464], [6.708, 0.655, 12.263], [5.064, 0.395, 12.457], [3.784, 10.374, 11.606], [9.179, 6.89, 22.84], [7.276, 8.331, 20.132], [7.43, 9.643, 24.613], [5.682, 8.354, 24.233], [7.458, 5.746, 20.962], [2.184, 4.371, 22.65], [4.617, 0.154, 15.542], [3.934, 1.96, 24.672], [5.887, 2.569, 15.801], [7.812, 2.287, 17.518], [4.258, 8.099, 20.128], [9.186, 3.112, 24.238], [0.431, 0.527, 23.139], [5.688, 4.362, 22.653], [0.435, 1.961, 24.667], [4.096, 0.353, 20.978], [0.256, 0.178, 20.925], [7.382, 0.261, 20.947], [9.18, 8.355, 24.232], [9.114, 4.354, 20.509], [3.927, 9.645, 24.607], [7.431, 7.203, 24.66], [5.772, 2.4, 19.267], [3.97, 5.628, 20.962], [5.279, 10.425, 18.651], [3.911, 2.573, 17.521], [7.431, 5.772, 23.133], [9.083, 9.429, 20.562], [9.635, 2.588, 19.665], [7.093, 4.622, 18.863], [5.53, 9.45, 20.541], [3.956, 3.092, 20.859], [3.917, 6.691, 18.838], [3.929, 7.205, 24.659], [3.931, 4.4, 24.605], [0.488, 1.054, 19.167], [8.328, 8.628, 16.024], [0.427, 9.646, 24.604], [3.93, 5.774, 23.133], [5.689, 4.181, 20.525], [7.478, 3.102, 20.986], [7.436, 1.958, 24.674], [3.932, 0.527, 23.145], [0.433, 4.401, 24.601], [2.323, 4.416, 20.541], [5.685, 9.613, 22.655], [2.182, 6.893, 22.835], [5.686, 3.109, 24.24], [2.184, 1.641, 22.851], [8.319, 7.522, 14.343], [5.681, 6.887, 22.843], [9.384, 5.572, 18.878], [2.179, 9.617, 22.649], [9.184, 4.366, 22.65], [2.184, 3.112, 24.236], [5.685, 1.638, 22.858], [3.808, 1.619, 19.48], [0.114, 4.391, 14.597], [9.182, 1.641, 22.854], [7.433, 0.524, 23.146], [0.458, 5.027, 21.04], [4.734, 6.429, 14.136], [9.796, 7.64, 20.165], [2.18, 8.357, 24.229], [1.567, 3.873, 16.929], [4.944, 1.936, 14.304], [0.431, 5.776, 23.128], [7.436, 4.399, 24.608], [9.176, 9.616, 22.653], [7.747, 1.73, 19.534], [5.88, 3.573, 17.464], [0.432, 7.205, 24.655], [6.027, 6.911, 18.271], [1.433, 5.271, 15.719], [3.313, 5.986, 16.564], [8.104, 7.936, 12.583], [0.503, 6.644, 16.566], [0.304, 7.196, 18.545], [2.819, 1.962, 15.059], [8.702, 7.68, 17.705], [7.658, 6.627, 19.108], [4.19, 8.226, 17.209], [5.395, 9.722, 16.856], [0.761, 8.892, 18.421], [5.016, 6.655, 15.966], [0.142, 1.626, 17.047], [1.846, 2.608, 19.639], [6.072, 5.223, 16.255], [9.549, 10.116, 15.598], [2.26, 2.096, 16.764], [1.922, 6.204, 19.12], [9.069, 0.168, 18.901], [6.807, 1.652, 13.494], [2.328, 0.676, 18.151], [8.923, 1.294, 16.257], [2.501, 5.308, 14.182], [6.274, 8.217, 15.837], [4.558, 4.755, 18.747], [7.296, 10.34, 16.599], [10.044, 8.255, 12.301]]}, "structure_after_r2SCAN": {"cell_angstrom": [10.5, 10.5, 30.0], "elements": "O O Si O Si O O O O O Si Si O O O O O O O Si O O Si O O O O O Si O O O O Si O Si O Si O O Si O O O Si O O O Si O Si Si Si Si Si O O O O O O O O O Si Si Si Si O Si O Si O O O Hf O O O O O O O Hf Hf O O O O O Hf Hf O O O O O O Hf Hf O O Hf O Hf O O Hf Hf O Hf Hf O O Hf O Hf O O Hf O O O O O O Hf O Hf O O Hf O O O Hf O Hf Hf O O Hf Hf O O Ta O Nb O Nb O O Nb O Ta O Nb O O O O Ta O O O O Ta O O O O O", "tags": "1110110010000111110001001100101010111010100110110100000000110000011111112122121211122221112122111121111112211221122212222121222211221112112221121111111111111111111111111111", "positions_angstrom": [[2.276, 3.465, 11.862], [10.261, 4.358, 9.647], [2.118, 0.478, 9.546], [2.556, 7.418, 8.795], [1.672, 1.961, 11.951], [9.11, 2.475, 14.75], [2.048, 0.667, 7.968], [3.734, 3.728, 6.035], [1.454, 9.562, 9.954], [0.396, 8.59, 7.751], [4.088, 7.032, 8.445], [5.14, 9.681, 6.916], [4.251, 5.845, 7.358], [2.646, 0.703, 12.421], [4.036, 8.746, 11.562], [9.29, 3.95, 12.305], [0.209, 7.262, 9.884], [0.992, 5.848, 11.868], [7.866, 5.01, 7.646], [4.957, 4.532, 6.719], [5.914, 10.472, 8.118], [8.331, 10.422, 9.285], [1.022, 4.642, 8.608], [4.654, 8.32, 7.655], [6.84, 1.324, 10.779], [6.293, 8.994, 10.246], [7.579, 8.41, 7.946], [7.849, 2.363, 8.385], [10.019, 3.292, 13.62], [9.134, 9.117, 5.874], [0.482, 2.103, 13.032], [1.551, 3.405, 7.697], [7.599, 4.182, 10.043], [1.189, 8.236, 9.099], [7.646, 9.822, 12.475], [10.351, 6.906, 11.401], [6.339, 7.342, 12.106], [7.139, 3.821, 8.465], [3.644, 5.621, 11.841], [9.204, 5.132, 5.503], [2.251, 4.984, 11.285], [6.347, 9.361, 5.84], [3.873, 10.435, 6.243], [2.23, 4.974, 9.656], [5.332, 7.898, 10.98], [7.524, 7.031, 5.759], [4.652, 3.826, 13.563], [1.353, 1.618, 10.388], [2.306, 0.413, 6.385], [3.664, 0.392, 10.079], [7.704, 5.474, 6.097], [7.001, 9.549, 8.941], [0.225, 5.644, 5.89], [2.143, 3.384, 6.155], [7.676, 8.526, 6.321], [5.615, 3.677, 7.936], [6.231, 4.824, 5.691], [2.024, 1.841, 5.651], [4.916, 6.837, 9.817], [9.258, 2.165, 10.53], [0.423, 7.21, 5.434], [0.58, 5.734, 7.484], [1.295, 9.807, 5.719], [1.266, 4.502, 5.326], [0.193, 8.676, 6.159], [4.006, 5.272, 13.394], [9.09, 3.796, 10.667], [8.08, 1.451, 9.721], [8.796, 6.412, 11.474], [6.747, 0.667, 12.259], [5.11, 0.403, 12.443], [3.825, 10.372, 11.613], [9.277, 6.985, 22.809], [7.389, 8.433, 20.071], [7.527, 9.738, 24.582], [5.78, 8.449, 24.202], [7.553, 5.858, 20.927], [2.281, 4.465, 22.619], [4.669, 0.234, 15.532], [4.031, 2.055, 24.641], [5.974, 2.618, 15.784], [7.905, 2.378, 17.498], [4.409, 8.18, 20.11], [9.283, 3.206, 24.207], [0.529, 0.621, 23.108], [5.785, 4.457, 22.622], [0.533, 2.055, 24.636], [4.206, 0.447, 20.947], [0.355, 0.279, 20.89], [7.489, 0.355, 20.92], [9.278, 8.45, 24.201], [9.212, 4.455, 20.481], [4.024, 9.739, 24.577], [7.528, 7.297, 24.629], [5.874, 2.492, 19.242], [4.067, 5.721, 20.923], [5.387, 10.509, 18.624], [4.011, 2.678, 17.506], [7.529, 5.866, 23.102], [9.196, 9.523, 20.532], [9.73, 2.697, 19.632], [7.219, 4.708, 18.844], [5.649, 9.552, 20.52], [4.052, 3.188, 20.83], [4.038, 6.781, 18.824], [4.026, 7.299, 24.628], [4.029, 4.494, 24.574], [0.58, 1.166, 19.144], [8.408, 8.709, 15.989], [0.524, 9.74, 24.573], [4.027, 5.868, 23.102], [5.786, 4.272, 20.505], [7.577, 3.203, 20.959], [7.533, 2.053, 24.643], [4.029, 0.621, 23.114], [0.531, 4.496, 24.57], [2.418, 4.516, 20.513], [5.783, 9.708, 22.624], [2.28, 6.988, 22.804], [5.783, 3.203, 24.209], [2.282, 1.735, 22.82], [8.385, 7.563, 14.326], [5.779, 6.981, 22.812], [9.478, 5.683, 18.837], [2.276, 9.711, 22.619], [9.281, 4.46, 22.619], [2.282, 3.207, 24.205], [5.782, 1.732, 22.827], [3.913, 1.713, 19.456], [0.22, 4.428, 14.566], [9.28, 1.736, 22.823], [7.53, 0.618, 23.116], [0.554, 5.138, 20.996], [4.841, 6.492, 14.108], [9.905, 7.729, 20.139], [2.278, 8.451, 24.198], [1.664, 3.973, 16.928], [5.017, 2.006, 14.3], [0.528, 5.87, 23.097], [7.534, 4.494, 24.577], [9.273, 9.711, 22.622], [7.842, 1.828, 19.513], [5.995, 3.652, 17.434], [0.529, 7.3, 24.624], [6.145, 6.988, 18.179], [1.531, 5.351, 15.693], [3.438, 6.025, 16.502], [8.154, 7.95, 12.564], [0.615, 6.735, 16.521], [0.41, 7.291, 18.513], [2.899, 2.082, 15.046], [8.813, 7.781, 17.665], [7.758, 6.713, 19.065], [4.278, 8.292, 17.175], [5.472, 9.795, 16.829], [0.848, 8.991, 18.394], [5.141, 6.706, 15.943], [0.23, 1.711, 17.015], [1.942, 2.718, 19.606], [6.204, 5.271, 16.199], [9.625, 10.194, 15.565], [2.354, 2.199, 16.756], [2.039, 6.294, 19.074], [9.168, 0.267, 18.876], [6.864, 1.67, 13.482], [2.425, 0.777, 18.142], [9.007, 1.368, 16.242], [2.571, 5.431, 14.137], [6.354, 8.31, 15.799], [4.69, 4.853, 18.725], [7.378, 10.415, 16.585], [10.092, 8.262, 12.272]]}, "run_times": ["melt and quench of 2 cells with the learned potential PET-MAD, 64 runs (172 atoms): 2,566 to 5,999 s each on 4 vCPUs (AMD EPYC, Intel Xeon).", "r²SCAN relaxation, 128 runs (172 atoms): 135 to 1,030 s each on 16 vCPUs (AMD EPYC, Intel Xeon).", "HSE06 single point, 4 runs (172 atoms): 442 to 1,088 s each on 16 vCPUs (AMD EPYC, Intel Xeon)."]}